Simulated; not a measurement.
{"conductor": "Ru (hcp)", "grain_boundary": "asymmetric 70° boundary (10 -6 -4 1)/(8 -6 -2 -9)", "guest": "C", "series": ["One C atom in each repeat of the asymmetric 70° boundary (10 -6 -4 1)/(8 -6 -2 -9) of Ru (hcp)"], "method_of_the_energies": "Plane-wave PAW DFT in our DFT code, at 0 K, without vibrations or spin–orbit coupling. The periodic cell has 238 atoms, and two boundaries about 16 Å apart, which an inversion makes alike. r²SCAN relaxed its atoms (to 0.015 eV/Å, on a coarser mesh, and without the program's test for saddles) and its third vector. The energies are single points on a mesh of 20 k-points in the whole zone, in a single layer along the normal, with a Gaussian smearing of 0.15 eV extrapolated to none, and with the search for lower electronic states on. Those in PBEsol and RPBE are on r²SCAN's structures, scaled evenly to each method's own bulk volume. The plane waves fade out smoothly around 540 eV in r²SCAN, 510 eV in PBEsol and 510 eV in RPBE. The segregation energy is the cost of moving the guest to the boundary from the perfect crystal, so a negative one favours the boundary. In the perfect crystal the guest has the lowest of 3 forms that r²SCAN relaxed, in holes that a learned potential proposed or in an atom's place. That cell is fixed, and has 144 sites and 66 k-points. Any of the host's atoms that are gained or lost count at the bulk's energy. The clean boundary has the same cutoffs and k-points.", "method_of_the_resistance": "Landauer transmission at zero bias between two semi-infinite perfect crystals, from plane-wave PAW DFT in our DFT code, in r²SCAN, PBEsol and LAK (the meta-GGA of Lebeda, Aschebrock and Kümmel), all on one structure. The junction's potential comes from a slab of 344 atoms, with about 15 Å or more of each crystal, k-points that span 38 Å or more, a Gaussian smearing of 0.1 eV and no search for lower electronic states. Each crystal's potential comes from a bulk run of its own. The plane waves fade out smoothly around 540 eV in r²SCAN, 510 eV in PBEsol and 570 eV in LAK. The conductance per area, G, is averaged over the electrons' energies at 300 K, with the atoms at rest, and is summed over 52 inequivalent k-points in r²SCAN, on a fixed mesh of 10×10. With G₁ and G₂ the perfect crystals' ballistic conductances, the specific resistance is 1/G − (1/G₁ + 1/G₂)/2, a formula that takes the arriving electrons' directions to be randomised. 1 fΩ m² is 10⁻¹⁵ Ω m². The junction is one boundary of the periodic cell, cut midway to the next on each side, and not relaxed again. The program's second, refined self-consistent run was left out.", "structure_found_by": "The clean boundary is the lowest that r²SCAN relaxed after a search on learned potentials. The learned potential PET-MAD relaxed one C atom in each of 152 of the boundary's holes, which gave 94 unlike sites that lie within 4 Å of its plane and beside a disturbed atom. This series takes that potential's three lowest, and others spread evenly over its ranks. This one was number 3 from the lowest, and r²SCAN relaxed it, with no annealing. The guests repeat with the cell.", "tests": "For three lone O and C atoms at such boundaries in Ru and Cu, finer meshes at the boundary changed the segregation energy by at most 0.025 eV (2.5%). A finer sum over k-points, with 15 Å of each crystal in place of 11, changed the added resistance by at most 3% of itself. Thicker grains weren't tested with a guest. Without one, grains about 1.7 times as thick changed the resistance by 7% in MoSi2, by 4% in Cu and by under 2% in seven other conductors. On 15 ordered grain boundaries in 11 conductors, 25 Å of each crystal in the slab changed the resistance by at most 0.5%. As a second code, SIESTA with TBtrans repeated 21 of our smaller general boundaries and faults in PBEsol, on the same structures and by the same formula. Of those, 9 had guests, and all were drawn at random. Our DFT code's whole resistance differed from SIESTA's by a median 0.9%, and by at most 19%.", "lab_check": "We found no usable measurement of what a known amount of an impurity adds to a boundary's resistance. On elemental metals' clean boundaries this method missed its lab check, as in earlier studies, since real polycrystals resisted up to several times as much. These energies haven't been compared with measurements.", "geometry": {"chosen": "At random, from the boundaries with unlike planes on the two sides that fit a small periodic cell, are turned by over 15° and lie over 10° from a symmetric one. It stands for a general boundary, but isn't a draw from a real film's.", "lower grain": {"plane": "(10 -6 -4 1)", "along_x": "[0 -1 1 -2]"}, "upper grain": {"plane": "(8 -6 -2 -9)", "along_x": "[-2 -5 7 0]"}, "disorientation_deg": 70, "that_smallest_equivalent_rotation's_axis_from_the_boundary's_normal_deg": 36, "largest_strain_of_either_grain_in_the_plane_percent": 0.14, "r²SCAN_lattice_constants_A": [2.704, 2.704, 4.262]}, "guests_per_nm2": 0.99, "segregation_energy_eV": {"r²SCAN": -1.56, "PBEsol": -1.58, "RPBE": -1.36}, "resistance": {"r²SCAN": {"specific_resistance_fOhm_m2": 0.765, "conductance_per_fOhm_m2": 0.715, "perfect_crystal's_ballistic_conductance_per_fOhm_m2": {"lower grain": 1.48, "upper grain": 1.69}, "percent_of_channels_reflected": {"lower grain": 51.8, "upper grain": 57.6}, "percent_that_must_reflect_for_want_of_a_channel_at_the_same_wavevector_of_this_cell": {"lower grain": 0.0, "upper grain": 12.0}, "change_in_the_resistance_on_every_other_k_point_percent": 0.1}, "PBEsol": {"specific_resistance_fOhm_m2": 0.768, "conductance_per_fOhm_m2": 0.7121, "perfect_crystal's_ballistic_conductance_per_fOhm_m2": {"lower grain": 1.48, "upper grain": 1.68}, "percent_of_channels_reflected": {"lower grain": 51.7, "upper grain": 57.6}, "percent_that_must_reflect_for_want_of_a_channel_at_the_same_wavevector_of_this_cell": {"lower grain": 0.0, "upper grain": 13.0}, "change_in_the_resistance_on_every_other_k_point_percent": -0.1}, "LAK": {"specific_resistance_fOhm_m2": 0.771, "conductance_per_fOhm_m2": 0.712, "perfect_crystal's_ballistic_conductance_per_fOhm_m2": {"lower grain": 1.48, "upper grain": 1.69}, "percent_of_channels_reflected": {"lower grain": 52.0, "upper grain": 57.8}, "percent_that_must_reflect_for_want_of_a_channel_at_the_same_wavevector_of_this_cell": {"lower grain": 0.0, "upper grain": 12.0}, "change_in_the_resistance_on_every_other_k_point_percent": 0.0}}, "its_range_across_methods_as_percent_of_their_mean": 0.9, "resistivity_that_one_such_boundary_across_a_line_every_10_nm_would_add_uOhm_cm": {"r²SCAN": 7.65, "PBEsol": 7.68, "LAK": 7.71}, "the_clean_boundary": {"r²SCAN_energy_J_m2": 2.21, "specific_resistance_fOhm_m2": {"r²SCAN": 0.76, "PBEsol": 0.763, "LAK": 0.765}}, "added_resistance": {"fOhm_m2": {"r²SCAN": 0.005, "PBEsol": 0.005, "LAK": 0.006}, "as_percent_of_the_clean": {"r²SCAN": 0.7, "PBEsol": 0.7, "LAK": 0.8}, "agreement": "It's within our margin of 1.5% in every method.", "fOhm_m2_on_every_other_k_point": {"r²SCAN": 0.003, "PBEsol": 0.004, "LAK": 0.003}}, "the_boundary": {"about": "In r²SCAN, against the perfect crystal with as many atoms. An atom is disturbed if its dozen or so nearest neighbours lie, as a root mean square, over 0.26 Å from their places on either side. Those counts, the distances and the holes are of the host's atoms alone. A guest's neighbours reach to 1.25 times its shortest bond to another element, allowing for the atoms' sizes.", "guests": [{"height_over_the_boundary's_plane_A": 2.0, "neighbours_A": [["Ru", 1.96], ["Ru", 2.07], ["Ru", 2.08], ["Ru", 2.08], ["Ru", 2.2]], "Voronoi_volume_A3": 10.2, "Bader_charge_e": -0.79}], "the_guest_in_the_bulk": {"sort": "an added atom", "neighbours_A": [["Ru", 2.0], ["Ru", 2.0], ["Ru", 2.0], ["Ru", 2.0], ["Ru", 2.0], ["Ru", 2.0]], "Voronoi_volume_A3": 8.0, "Bader_charge_e": -0.9}, "farthest_that_a_host_atom_moved_A": 0.84, "with_the_guests": {"repeat's_area_A2": 100.7, "excess_volume_A3_per_A2": 0.32, "disturbed_atoms_per_nm2": 38.7, "thickness_of_their_layer_A": 7.4, "change_in_pairs_within_3.24_A_per_nm2": {"Ru–Ru": -17.9}, "shortest_distances_A": {"Ru–Ru": {"here": 2.39, "in_the_bulk": 2.64}}, "roomiest_hole's_distance_to_its_atoms_A": {"here": 2.13, "in_the_bulk": 1.89}}, "clean": {"repeat's_area_A2": 100.7, "excess_volume_A3_per_A2": 0.29, "disturbed_atoms_per_nm2": 38.7, "thickness_of_their_layer_A": 6.9, "change_in_pairs_within_3.24_A_per_nm2": {"Ru–Ru": -16.9}, "shortest_distances_A": {"Ru–Ru": {"here": 2.39, "in_the_bulk": 2.64}}, "roomiest_hole's_distance_to_its_atoms_A": {"here": 2.11, "in_the_bulk": 1.89}}}, "structure": {"repeat_in_the_plane_A": [[9.7382, 0.0, 0.0], [4.1066, 10.3436, 0.0]], "lower_crystal": {"fills_the_heights_below_A": -0.134, "vectors_A": [[-9.7382, 0.0, 0.0], [-4.1066, -10.3436, 0.0], [-3.7427, -2.0334, 0.2681]], "atoms_A": [["Ru", 5.054, 1.687, -1.586], ["Ru", 3.558, 0.169, -0.022]]}, "atoms_between_A": [["Ru", 3.565, 0.166, -0.022], ["Ru", 10.28, 10.178, 0.022], ["Ru", 3.911, 8.488, 0.292], ["Ru", 6.547, 8.135, 0.313], ["Ru", 9.913, 6.443, 0.532], ["Ru", 2.802, 6.113, 0.566], ["Ru", 6.175, 4.418, 0.783], ["Ru", 8.793, 4.07, 0.803], ["Ru", 2.448, 2.374, 1.021], ["Ru", 5.063, 2.041, 1.081], ["Ru", 8.42, 0.351, 1.31], ["Ru", 1.32, 0.007, 1.353], ["Ru", 8.79, 8.663, 1.604], ["Ru", 11.405, 8.321, 1.67], ["Ru", 5.033, 6.63, 1.891], ["Ru", 7.659, 6.285, 1.922], ["Ru", 11.052, 4.588, 2.09], ["Ru", 3.929, 4.251, 2.138], ["Ru", 9.935, 2.203, 2.383], ["Ru", 7.304, 2.544, 2.404], ["Ru", 3.556, 0.505, 2.665], ["Ru", 6.168, 0.185, 2.711], ["Ru", 3.915, 8.851, 2.931], ["Ru", 6.516, 8.492, 2.984], ["Ru", 9.929, 6.809, 3.238], ["Ru", 2.786, 6.489, 3.265], ["Ru", 8.813, 4.409, 3.431], ["Ru", 6.174, 4.765, 3.494], ["Ru", 2.441, 2.701, 3.704], ["Ru", 5.054, 2.381, 3.756], ["Ru", 8.413, 0.706, 3.942], ["Ru", 1.353, 0.34, 4.025], ["Ru", 8.835, 8.998, 4.265], ["Ru", 11.423, 8.712, 4.397], ["Ru", 7.628, 6.654, 4.557], ["Ru", 5.014, 7.022, 4.603], ["Ru", 11.017, 4.882, 4.75], ["Ru", 3.924, 4.609, 4.752], ["Ru", 9.966, 2.529, 4.98], ["Ru", 7.296, 2.918, 5.075], ["Ru", 3.567, 0.821, 5.391], ["Ru", 6.17, 0.538, 5.432], ["Ru", 6.737, 8.771, 5.813], ["Ru", 9.836, 7.181, 5.924], ["Ru", 12.334, 6.782, 5.948], ["Ru", 8.766, 4.85, 5.968], ["Ru", 6.14, 5.265, 6.233], ["Ru", 5.005, 2.867, 6.272], ["Ru", 8.567, 0.267, 6.468], ["Ru", 2.348, 2.938, 6.48], ["Ru", 1.29, 0.44, 6.61], ["Ru", 4.301, 8.501, 6.712], ["Ru", 3.683, 5.019, 7.186], ["Ru", 8.798, 9.448, 7.192], ["Ru", 11.361, 8.687, 7.346], ["Ru", 9.489, 2.547, 7.365], ["Ru", 10.784, 5.01, 7.448], ["Ru", 7.737, 6.968, 7.679], ["Ru", 6.959, 1.995, 7.697], ["Ru", 7.943, 4.409, 8.167], ["Ru", 4.199, 1.662, 8.234], ["Ru", 6.263, 9.038, 8.408], ["Ru", 5.151, 6.667, 8.47], ["Ru", 5.484, 4.004, 8.601], ["Ru", 1.652, 1.42, 8.819], ["Ru", 12.175, 6.398, 9.016], ["Ru", 2.747, 3.704, 9.091], ["C", 8.894, 9.445, 9.146], ["Ru", 3.588, 8.709, 9.256], ["Ru", 8.787, 0.977, 9.265], ["Ru", 9.537, 5.961, 9.53], ["Ru", 9.944, 3.362, 9.696], ["Ru", 6.145, 0.566, 9.746], ["Ru", 10.682, 8.362, 9.83], ["Ru", 6.902, 5.614, 10.116], ["Ru", 7.299, 2.936, 10.191], ["Ru", 8.042, 7.957, 10.311], ["Ru", 3.528, 0.212, 10.377], ["Ru", 4.3, 5.255, 10.595], ["Ru", 4.663, 2.581, 10.677], ["Ru", 5.055, 10.219, 10.826], ["Ru", 5.43, 7.627, 10.894], ["Ru", 11.436, 4.897, 11.167], ["Ru", 2.053, 2.261, 11.27], ["Ru", 12.156, 9.845, 11.41], ["Ru", 12.536, 7.267, 11.445], ["Ru", 8.797, 4.508, 11.701], ["Ru", 9.178, 1.856, 11.745], ["Ru", 9.525, 9.475, 11.964], ["Ru", 9.91, 6.877, 11.982], ["Ru", 6.173, 4.127, 12.232], ["Ru", 6.536, 1.491, 12.264], ["Ru", 6.912, 9.114, 12.483], ["Ru", 7.294, 6.515, 12.539], ["Ru", 3.558, 3.768, 12.769], ["Ru", 3.929, 1.144, 12.826], ["Ru", 4.292, 8.756, 13.02], ["Ru", 4.677, 6.148, 13.052], ["Ru", 10.658, 3.399, 13.31], ["Ru", 1.303, 0.771, 13.341], ["Ru", 11.41, 8.383, 13.558], ["Ru", 11.791, 5.775, 13.607], ["Ru", 8.04, 3.017, 13.83], ["Ru", 8.423, 0.398, 13.876], ["Ru", 8.788, 8.013, 14.099], ["Ru", 9.168, 5.404, 14.145], ["Ru", 5.425, 2.654, 14.372], ["Ru", 5.801, 0.035, 14.414], ["Ru", 6.163, 7.65, 14.637], ["Ru", 6.544, 5.037, 14.674], ["Ru", 2.801, 2.288, 14.907], ["Ru", 7.283, 10.008, 14.95], ["Ru", 3.55, 7.278, 15.164], ["Ru", 3.926, 4.666, 15.215], ["Ru", 9.918, 1.919, 15.44], ["Ru", 4.662, 9.65, 15.486], ["Ru", 10.661, 6.911, 15.707], ["Ru", 11.039, 4.3, 15.751], ["Ru", 7.298, 1.551, 15.982], ["Ru", 11.782, 9.276, 16.021]], "upper_crystal": {"fills_the_heights_above_A": 16.131, "vectors_A": [[-9.7382, 0.0, 0.0], [-4.1066, -10.3436, 0.0], [0.7426, 4.988, 0.2679]], "atoms_A": [["Ru", 8.04, 6.54, 16.243], ["Ru", 8.417, 3.924, 16.287]]}}, "run_times": ["relaxations of the guest in the boundary's holes, on the learned potential PET-MAD (238 atoms): 542 s on 32 vCPUs (AMD EPYC).", "r²SCAN relaxation of the boundary with its guest, in our DFT code (238 atoms): 22 s on one H200.", "r²SCAN single points of the grains' perfect crystals, in our DFT code, 2 runs (2 atoms): 10 to 12 s each on one H200.", "r²SCAN relaxation of the clean boundary, in our DFT code (236 atoms): 16 s on one H200.", "relaxations of the guest in the perfect crystal's holes, on the learned potential PET-MAD (145 atoms): 63 s on 16 vCPUs (Intel Xeon).", "r²SCAN relaxation of the guest in the perfect crystal, in our DFT code, 3 runs (144 to 145 atoms): 190 to 307 s each on 16 vCPUs (AMD EPYC).", "r²SCAN single point of the perfect supercell, in our DFT code (144 atoms): 56 s on 16 vCPUs (AMD EPYC).", "r²SCAN single point of the guest in the perfect crystal, in our DFT code (145 atoms): 96 s on one H200.", "r²SCAN single point of the perfect supercell, in our DFT code (144 atoms): 72 s on one H200.", "PBEsol relaxation of the bulk, in our DFT code (2 atoms): 8 s on 16 vCPUs (AMD EPYC).", "PBEsol single point of the guest in the perfect crystal, in our DFT code (145 atoms): 54 s on one H200.", "PBEsol single point of the perfect supercell, in our DFT code (144 atoms): 40 s on one H200.", "RPBE relaxation of the bulk, in our DFT code (2 atoms): 9 s on 16 vCPUs (AMD EPYC).", "RPBE single point of the guest in the perfect crystal, in our DFT code (145 atoms): 67 s on one H200.", "RPBE single point of the perfect supercell, in our DFT code (144 atoms): 44 s on one H200.", "r²SCAN single point of the bicrystal with its guests, in our DFT code (238 atoms): 97 s on one H200.", "PBEsol single point of the bicrystal with its guests, in our DFT code (238 atoms): 51 s on one H200.", "PBEsol single points of the grains' perfect crystals, in our DFT code (2 atoms): 13 s on one H200.", "RPBE single point of the bicrystal with its guests, in our DFT code (238 atoms): 57 s on one H100.", "RPBE single points of the grains' perfect crystals, in our DFT code (2 atoms): 9 s on one H200.", "r²SCAN single point of the bicrystal, in our DFT code (236 atoms): 90 s on one H200.", "PBEsol single point of the bicrystal, in our DFT code (236 atoms): 50 s on one H200.", "RPBE single point of the bicrystal, in our DFT code (236 atoms): 46 s on one H200.", "r²SCAN transmission in our DFT code (344 atoms): 323 s on one H100.", "PBEsol transmission in our DFT code, 2 runs (343 to 344 atoms): 279 to 284 s each on one H200.", "LAK transmission in our DFT code, 2 runs (343 to 344 atoms): 324 to 336 s each on one H200.", "r²SCAN transmission in our DFT code (343 atoms): 297 s on one H200.", "r²SCAN relaxation of the boundary with its guests taken out again, in our DFT code (236 atoms): 26 s on one H200."]}